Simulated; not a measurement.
{"formula": "Ca2Pd3CuSi4", "space_group": "P-4m2", "property": "relaxed structure and formation energy", "method": {"name": "r²SCAN", "program": "dft", "known_error": "On alloys and other crystals with few anions or none in our tests, it missed measured formation enthalpies by 0.05 eV per atom and volumes by 1.5% on average. Its competing phases and elements may have used any of our builds. Put on one zero, their energies agreed within 0.13 meV per atom in nine of ten, but about one magnetic run in fifty ended in another state."}, "notes": ["A learned potential took the relaxation's first steps, and DFT finished it. No distortion of lower symmetry was looked for, except any that an order of spins or orbitals brings, so the crystal may be unstable against one.", "The hull is built from a list of measured and predicted phases of these elements, in the same method. Most of those were relaxed by a learned potential and then loosely by DFT, which in a few left the potential's cell as it was.", "In our tests the cohesive energies of 22 transition metals missed by 0.4 eV per atom on average, and a compound carries its elements' errors in proportion.", "The states at the Fermi level are averaged over about 0.1 eV.", "A label such as Pd1 counts that element's sites, in the structure's order.", "The formation energy is relative to fcc Ca, fcc Pd (ferromagnetic in r²SCAN, unlike the real metal; the moments lower that metal by about 10 meV per Pd atom), fcc Cu and diamond Si.", "Our list of phases has no other structure of this formula, so none was compared."], "structure": {"cell": {"a": 4.14, "c": 10.016}, "sites": [["Ca", "2g", 0, 0.5, 0.2483], ["Pd", "1a", 0, 0, 0], ["Pd", "2g", 0, 0.5, 0.6292], ["Cu", "1b", 0.5, 0.5, 0], ["Si", "1c", 0.5, 0.5, 0.5], ["Si", "1d", 0, 0, 0.5], ["Si", "2g", 0, 0.5, 0.8736]], "relaxed_in": "r²SCAN", "before_relaxation": {"source": "a calculated one from the Alexandria database", "space_group": "P-4m2", "cell": {"a": 4.15, "c": 10.183}, "sites": [["Ca", "2g", 0, 0.5, 0.2484], ["Pd", "1a", 0, 0, 0], ["Pd", "2g", 0, 0.5, 0.6303], ["Cu", "1b", 0.5, 0.5, 0], ["Si", "1c", 0.5, 0.5, 0.5], ["Si", "1d", 0, 0, 0.5], ["Si", "2g", 0, 0.5, 0.873]]}}, "values": {"formation_energy_eV_per_atom": -0.657, "energy_above_hull_meV_per_atom": 62, "cohesive_energy_eV_per_atom": 4.56, "band_gap_eV": 0.0, "states_at_fermi_level_per_eV_per_atom": 0.42, "unenhanced_sommerfeld_coefficient_mJ_per_K2_per_mol_of_atoms": 0.99, "density_g_per_cm3": 5.57, "volume_Å3_per_atom": 17.17, "magnetic_order": "none", "dimensions_of_bonding": 3, "is_polar": false, "nearest_neighbours_Å": {"Cu–Si": 2.43, "Pd–Si": 2.43, "Ca–Si": 3.17}, "neighbours": {"Ca": "8 Si (4 at 3.17 and 4 at 3.26 Å), 6 Pd (4 at 3.17 and 2 at 3.24 Å) and 2 Cu at 3.24 Å [1 more Si at 3.75 Å]", "Pd1": "4 Si at 2.43 Å, 4 Cu at 2.93 Å and 4 Ca at 3.24 Å", "Pd2": "5 Si (4 at 2.44 and 1 at 2.45 Å) and 4 Ca at 3.17 Å", "Cu": "4 Si at 2.43 Å, 4 Pd at 2.93 Å and 4 Ca at 3.24 Å", "Si1 and Si2": "4 Pd at 2.44 Å, 4 Si at 2.93 Å and 4 Ca at 3.26 Å", "Si3": "3 Pd (2 at 2.43 and 1 at 2.45 Å), 2 Cu at 2.43 Å and 4 Ca at 3.17 Å [1 more Ca at 3.75 Å]"}, "shortest_distances_of_other_pairs_Å": {"Pd–Pd": 3.91}, "lowest_mixture_of_other_formulas": [{"formula": "CaPd2Si2", "space_group": "I4/mmm", "share_of_atoms": 0.75, "formation_energy_eV_per_atom": -0.815, "structure_is_from": "the Materials Project"}, {"formula": "CaCu2Si2", "space_group": "I4/mmm", "share_of_atoms": 0.25, "formation_energy_eV_per_atom": -0.432, "structure_is_from": "the Materials Project"}], "energy_above_that_mixture_meV_per_atom": 62}, "notes_on_the_results": {"notes": ["No lower state came from starting with parallel spins."]}, "run_times": {"relaxation_and_ground_state": ["The learned potential PET-MAD, first guess at the structure, which DFT may not use (10 atoms): 11 s on 4 vCPUs (AMD EPYC).", "r²SCAN single point, 5 runs (10 atoms): from 13 s (196 k-points, light settings) to 30 s (576 k-points) on 4 vCPUs (AMD EPYC), summing to 98 s.", "r²SCAN relaxation (10 atoms, 256 k-points, 5 steps): 12 s on 16 vCPUs (AMD EPYC).", "r²SCAN single point with band energies (10 atoms, 256 k-points, bands at 144 k-points): 14 s on 16 vCPUs (AMD EPYC).", "Together these used 14 vCPU-minutes."]}}